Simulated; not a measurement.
{"formula": "BiMg30CoO32", "space_group": "P4/mmm", "property": "relaxed structure and formation energy", "method": {"name": "r²SCAN+U (U = 2.3 eV on Co)", "program": "dft", "known_error": "On oxides and halides with a U in our tests, it missed measured formation enthalpies by 0.03 eV per atom and volumes by 1% on average. Its competing phases and elements may have used any of our builds. Put on one zero, their energies agreed within 0.13 meV per atom in nine of ten, but about one magnetic run in fifty ended in another state."}, "notes": ["A learned potential took the relaxation's first steps, and DFT finished it. No distortion of lower symmetry was looked for, except any that an order of spins or orbitals brings, so the crystal may be unstable against one.", "The values with spin–orbit coupling rest on a further run, with no atom moved and the spins started along c. All the others leave it out.", "The hull is built from a list of measured and predicted phases of these elements, in the same method. Most of those were relaxed by a learned potential and then loosely by DFT, which in a few left the potential's cell as it was.", "The energies of the metals with a U, and of O₂, F₂ and Cl₂, each have a shift that is fitted to measured formation enthalpies.", "A label such as Mg1 counts that element's sites, in the structure's order.", "The formation energy is relative to rhombohedral Bi, hcp Mg, Co's fitted energy and O₂'s fitted energy.", "In our tests on oxides, the gap in r²SCAN with a U missed measured ones by 0.5 eV on average, and was about as often too wide as too narrow.", "With spin–orbit coupling a gap in r²SCAN+U is usually too narrow, so it needn't be nearer the real one than the gap without.", "r²SCAN+U can choose the wrong magnetic order, or give one to a crystal that really has none."], "caution": "Some of these results are doubtful; see the notes after them.", "structure": {"cell": {"a": 8.511, "c": 8.506}, "sites": [["Bi", "1a", 0, 0, 0], ["Mg", "1b", 0, 0, 0.5], ["Mg", "1d", 0.5, 0.5, 0.5], ["Mg", "2e", 0, 0.5, 0.5], ["Mg", "2f", 0, 0.5, 0], ["Mg", "4j", 0.2609, 0.2609, 0], ["Mg", "4k", 0.252, 0.252, 0.5], ["Mg", "8s", 0.2585, 0, 0.2566], ["Mg", "8t", 0.2538, 0.5, 0.2484], ["Co", "1c", 0.5, 0.5, 0], ["O", "2g", 0, 0, 0.2673], ["O", "2h", 0.5, 0.5, 0.2629], ["O", "4i", 0, 0.5, 0.2543], ["O", "4l", 0.2659, 0, 0], ["O", "4m", 0.2516, 0, 0.5], ["O", "4n", 0.2394, 0.5, 0], ["O", "4o", 0.2486, 0.5, 0.5], ["O", "8r", 0.2492, 0.2492, 0.2492]], "relaxed_in": "r²SCAN+U (U = 2.3 eV on Co)", "before_relaxation": {"source": "a calculated one from the Materials Project", "space_group": "P4/mmm", "cell": {"a": 8.609, "c": 8.603}, "sites": [["Bi", "1a", 0, 0, 0], ["Mg", "1b", 0, 0, 0.5], ["Mg", "1d", 0.5, 0.5, 0.5], ["Mg", "2e", 0, 0.5, 0.5], ["Mg", "2f", 0, 0.5, 0], ["Mg", "4j", 0.2609, 0.2609, 0], ["Mg", "4k", 0.252, 0.252, 0.5], ["Mg", "8s", 0.2585, 0, 0.2568], ["Mg", "8t", 0.254, 0.5, 0.2482], ["Co", "1c", 0.5, 0.5, 0], ["O", "2g", 0, 0, 0.2671], ["O", "2h", 0.5, 0.5, 0.2629], ["O", "4i", 0, 0.5, 0.2545], ["O", "4l", 0.2657, 0, 0], ["O", "4m", 0.2518, 0, 0.5], ["O", "4n", 0.2396, 0.5, 0], ["O", "4o", 0.2484, 0.5, 0.5], ["O", "8r", 0.2493, 0.2493, 0.249]]}}, "values": {"formation_energy_eV_per_atom": -2.861, "energy_above_hull_meV_per_atom": 70, "band_gap_eV": 2.13, "density_g_per_cm3": 4.07, "volume_Å3_per_atom": 9.63, "magnetic_order": "ferromagnetic", "kind_of_order_is_decided_in_this_method": false, "net_moment_μB_per_formula_unit": 2.0, "formation_energy_with_spin_orbit_eV_per_atom": -2.853, "band_gap_with_spin_orbit_eV": 1.64, "dimensions_of_bonding": 3, "is_polar": false, "nearest_neighbours_Å": {"Mg–O": 1.98, "Co–O": 2.22, "Bi–O": 2.26}, "neighbours": {"Bi": "6 O (4 at 2.26 and 2 at 2.27 Å) [BiO₆ octahedron]", "Mg1, Mg2 and Mg3": "6 O at 1.98 to 2.14 Å [MgO₆ octahedron]", "Mg4": "6 O (2 at 1.99, 2 at 2.04 and 2 at 2.16 Å) [MgO₆ octahedron]", "Mg5, Mg6, Mg7 and Mg8": "6 O at 2.04 to 2.22 Å [MgO₆ octahedron, angles 84 to 100°]", "Co": "6 O (4 at 2.22 and 2 at 2.24 Å) [CoO₆ octahedron]", "O1 and O4": "5 Mg at 1.98 to 2.22 Å and 1 Bi at 2.26 to 2.27 Å", "O2 and O6": "5 Mg at 2.02 to 2.12 Å and 1 Co at 2.22 to 2.24 Å", "O3, O5, O7 and O8": "6 Mg at 2.06 to 2.16 Å"}, "shortest_distances_of_other_pairs_Å": {"Mg–Co": 2.88, "Mg–Mg": 2.92, "Bi–Mg": 3.1}, "lowest_mixture_of_other_formulas": [{"formula": "MgO", "space_group": "Fm-3m", "share_of_atoms": 0.844, "formation_energy_eV_per_atom": -3.047, "structure_is_from": "the Materials Project"}, {"formula": "Mg3CoO4", "space_group": "Pm-3m", "share_of_atoms": 0.125, "formation_energy_eV_per_atom": -2.597, "structure_is_from": "the Materials Project"}, {"formula": "Bi2O3", "space_group": "P2_1/c", "share_of_atoms": 0.026, "formation_energy_eV_per_atom": -1.373, "structure_is_from": "the Materials Project"}, {"formula": "Bi", "share_of_atoms": 0.005}], "energy_above_that_mixture_meV_per_atom": 70}, "notes_on_the_results": {"notes": ["Through its 6 O, Bi shares edges with 12 Mg, and corners with 6 Mg. Through its 6 O, each Mg shares edges with 0 to 1 Bi, 10 to 12 Mg and 0 to 1 Co, and corners with 0 to 2 Bi, 2 to 6 Mg (Mg–O–Mg 170 to 180°) and 0 to 2 Co. Through its 6 O, Co shares edges with 12 Mg, and corners with 6 Mg.", "No other structure of this formula was found to lie lower.", "The magnetic order is undecided, since the lowest states are too close to rank with confidence. The spins lie 8.5 Å or more apart and hardly couple, so they would be paramagnetic at all but the lowest temperatures.", "Occupations of the d shells' natural orbitals, out of 1 for each spin, with U = 2.3 eV on Co: Co, majority 1.00 × 2, 0.98 × 3 and minority 0.97 × 3, 0.06 × 2.", "Whether the band gap is direct is left open, since the calculated cell is nearly 32 copies of a smaller one, whose bands it folds together.", "Its band edges weren't searched for again with spin–orbit coupling, so its gap with that may be too wide."]}, "run_times": {"relaxation_and_ground_state": ["The learned potential PET-OMat, first guess at the structure, which DFT may not use (64 atoms): 7 s on 4 vCPUs (Intel Xeon).", "r²SCAN+U single point, 11 runs (spin-polarised): from 18 s (64 atoms, 3×3×3 k-mesh) to 2.9 min (128 atoms, 54 k-points) on 16 vCPUs, summing to 8.2 min.", "r²SCAN+U single point (64 atoms, 3×3×3 k-mesh, light settings): 45 s on 4 vCPUs (Intel Xeon).", "r²SCAN+U relaxation (64 atoms, 3×3×3 k-mesh, spin-polarised, 5 steps): 39 s on 16 vCPUs (Intel Xeon).", "r²SCAN+U single point with band energies, 3 runs (64 atoms, spin-polarised): from 16 s (3×3×3 k-mesh, bands at 14 k-points) to 3.1 min (108 k-points, bands at 53 k-points) on 16 vCPUs, summing to 5.3 min.", "r²SCAN+U+SOC single point with band energies (64 atoms, 3×3×3 k-mesh, bands at 14 k-points): 2.6 min on 16 vCPUs (Intel Xeon).", "Together these used 4.5 vCPU-hours."]}}